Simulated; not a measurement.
{"formula": "CaRhIr", "space_group": "Imma", "property": "relaxed structure and formation energy", "method": {"name": "r²SCAN", "program": "dft", "known_error": "On alloys and other crystals with few anions or none in our tests, it missed measured formation enthalpies by 0.05 eV per atom and volumes by 1.5% on average. Its competing phases and elements may have used one too. Put on one zero, their energies agreed within 0.13 meV per atom in nine of ten, but about one magnetic run in fifty ended in another state."}, "notes": ["A learned potential took the relaxation's first steps, and DFT finished it. No distortion of lower symmetry was looked for, except any that an order of spins or orbitals brings, so the crystal may be unstable against one.", "The values with spin–orbit coupling rest on a further run, with no atom moved. All the others leave it out.", "The hull is built from a list of measured and predicted phases of these elements, in the same method. Most of those were relaxed by a learned potential and then loosely by DFT, which in a few left the potential's cell as it was.", "In our tests the cohesive energies of 22 transition metals missed by 0.4 eV per atom on average, and a compound carries its elements' errors in proportion.", "The states at the Fermi level are averaged over about 0.1 eV.", "The formation energy is relative to fcc Ca, fcc Rh and fcc Ir.", "Our list of phases has no other structure of this formula, so none was compared."], "values": {"formation_energy_eV_per_atom": -0.494, "energy_above_hull_meV_per_atom": 3, "cohesive_energy_eV_per_atom": 5.38, "band_gap_eV": 0.0, "states_at_fermi_level_per_eV_per_atom": 0.83, "unenhanced_sommerfeld_coefficient_mJ_per_K2_per_mol_of_atoms": 1.97, "density_g_per_cm3": 10.49, "volume_Å3_per_atom": 17.68, "magnetic_order": "none", "formation_energy_with_spin_orbit_eV_per_atom": -0.5, "band_gap_with_spin_orbit_eV": 0.0, "states_at_fermi_level_with_spin_orbit_per_eV_per_atom": 0.93, "dimensions_of_bonding": 3, "is_polar": false, "nearest_neighbours_Å": {"Ir–Ir": 2.6, "Rh–Ir": 2.66, "Ca–Rh": 3.07}, "neighbours": {"Ca": "6 Rh (4 at 3.07 and 2 at 3.16 Å), 6 Ir (2 at 3.12 and 4 at 3.13 Å) and 4 Ca (2 at 3.24 and 2 at 3.27 Å)", "Rh": "4 Ir at 2.66 Å, 2 Rh at 2.68 Å and 6 Ca (4 at 3.07 and 2 at 3.16 Å) [icosahedron]", "Ir": "2 Ir at 2.60 Å, 4 Rh at 2.66 Å and 6 Ca (2 at 3.12 and 4 at 3.13 Å) [icosahedron]"}, "lowest_mixture_of_other_formulas": [{"formula": "CaIr2", "space_group": "P6_3/mmc", "share_of_atoms": 0.5, "formation_energy_eV_per_atom": -0.545, "structure_is_by_analogy": true}, {"formula": "CaRh2", "space_group": "P6_3/mmc", "share_of_atoms": 0.5, "formation_energy_eV_per_atom": -0.448, "structure_is_by_analogy": true}], "energy_above_that_mixture_meV_per_atom": 3}, "structure": {"cell": {"a": 5.206, "b": 5.362, "c": 7.6}, "sites": [["Ca", "4e", 0, 0.25, 0.6233], ["Rh", "4a", 0, 0, 0], ["Ir", "4c", 0.25, 0.25, 0.25]], "relaxed_in": "r²SCAN", "before_relaxation": {"source": "a calculated one from the Alexandria database", "space_group": "Imma", "cell": {"a": 5.249, "b": 5.409, "c": 7.659}, "sites": [["Ca", "4e", 0, 0.25, 0.6233], ["Rh", "4a", 0, 0, 0], ["Ir", "4c", 0.25, 0.25, 0.25]]}}, "notes_on_the_results": {"notes": ["The relaxed crystal is itself among the listed phases, one from Alexandria.", "No lower state came from starting with parallel or opposed spins. The first, coarse run had moments, which died in the relaxation."]}, "run_times": {"relaxation_and_ground_state": ["The learned potential PET-MAD, first guess at the structure, which DFT may not use (6 atoms): 15 s on 4 vCPUs (Intel Xeon).", "r²SCAN single point, 15 runs: from 9 s (6 atoms, 300 k-points, light settings) to 38 s (12 atoms, 150 k-points, spin-polarised, light settings) on 4 vCPUs (AMD EPYC), summing to 5.0 min.", "r²SCAN single point, 3 runs (spin-polarised, light settings): from 12 s (6 atoms, 300 k-points) to 20 s (12 atoms, 192 k-points) on 16 vCPUs (AMD EPYC), summing to 46 s.", "r²SCAN relaxation, 2 runs (6 atoms, 7×7×7 k-mesh, spin-polarised, 5 steps): 12 to 15 s each on 16 vCPUs (AMD EPYC).", "r²SCAN single point with band energies (6 atoms, 432 k-points, bands at 322 k-points): 12 s on 16 vCPUs (AMD EPYC).", "r²SCAN single point with density of states (6 atoms, 6×6×6 k-mesh, 12×12×12 k-mesh for the density of states): 17 s on 4 vCPUs (AMD EPYC).", "r²SCAN+SOC single point with density of states (6 atoms, 6×6×6 k-mesh, 12×12×12 k-mesh for the density of states): 23 s on 16 vCPUs (AMD EPYC).", "Together these used 51 vCPU-minutes."]}}